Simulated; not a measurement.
{"formula": "Ag2HgSnF8", "space_group": "P2/m", "property": "Mössbauer parameters", "of": {"nucleus": "119Sn"}, "method": {"name": "r²SCAN", "program": "dft", "known_error": "In our tests its isomer shifts missed 27 measured ones by 0.12 mm/s on average, and its splittings were typically a quarter off, and too large for tin(II)."}, "notes": ["The parameters are for atoms at rest. Velocities are for the γ ray of 23.87 keV. The splitting has the sign of eQVzz, for the excited level's tabulated quadrupole moment Q of −132 mb (Stone, IAEA, INDC(NDS)-0833, 2021).", "The isomer shift is against CaSnO₃ or SnO₂, from the density at the nucleus by a straight line that is fitted to the measured shifts of 27 sites. How well it ranks similar crystals hasn't been tested.", "Spin–orbit coupling is left out, which can move the gradients at and beside Hg and Sn. In our tests it moved some heavy elements' by next to nothing, and Bi's in Bi₂Se₃ by over half.", "The remaining notes are on the crystal's structure and ground state.", "r²SCAN puts Cu's and Ag's filled d levels too high, so such a compound's gap is typically 1 to 2 eV too narrow, and can close."], "structure": {"cell": {"a": 4.941, "b": 7.449, "c": 5.289, "beta": 93.52}, "sites": [["Ag", "2i", 0, 0.2542, 0], ["Hg", "1g", 0.5, 0, 0.5], ["Sn", "1h", 0.5, 0.5, 0.5], ["F", "2m", 0.1767, 0, 0.2449], ["F", "2n", 0.1667, 0.5, 0.2753], ["F", "4o", 0.3588, 0.3043, 0.7103]], "relaxed_in": "r²SCAN", "starting_structure": "a calculated one from the Alexandria database"}, "values": {"sites": {"Sn": {"isomer_shift_mm_per_s": -0.22, "quadrupole_splitting_mm_per_s": -0.34, "Vzz_1e21_V_per_m2": 4.13, "asymmetry": 0.13, "Vzz_axis": "at 77° to its shortest bond (to F)"}}}, "ground_state": {"method": "r²SCAN", "program": "dft", "energy_above_hull_meV_per_atom": 23, "magnetic_order": "none"}, "notes_on_the_results": {"notes": ["By Löwdin's projections, Sn's valence shell holds 0.73 s and 1.22 p electrons, of which the p orbital along the axis of Vzz holds 0.39 electrons, and the two across it 0.41 each on average. These counts move charge from anions to cations, so they compare only between sites with like neighbours, and to about 0.03 electron. In our tests an imbalance of under 0.2 electron followed the gradient poorly. In a few test crystals an s electron was worth about +3.6 mm/s of shift, and a p electron −0.4."]}, "run_times": {"this_property": ["r²SCAN single point with electric field gradients (12 atoms, 224 k-points): 25 s on 4 vCPUs (Intel Xeon).", "r²SCAN single point (12 atoms, 224 k-points): 28 s on 4 vCPUs (Intel Xeon).", "Together these used 3.5 vCPU-minutes."]}}